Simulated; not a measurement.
{"formula": "Y8AsTe4S3", "space_group": "R-3m", "property": "orbital make-up of the electronic states", "method": {"name": "r²SCAN+rVV10, with Löwdin's projections of the states", "program": "our DFT code", "known_error": "In our tests on 61 crystals, our DFT code and VASP agreed within 0.05 eV on a centre and 1 point on a share nine times in ten, but another choice of orbitals often changes a share by 10 to 60% of itself, and typically moves a centre by 0.1 eV, or by 0.3 for an early metal's d and 0.7 for a metal's p."}, "notes": ["Our DFT code projects the states on free atoms' orbitals, made orthogonal by Löwdin's method, and our own script averages over energy, so counts and shares are approximate.", "A shell's centre is the mean energy of the middle 80% of its filled states, over all its element's atoms, and its marks are the means around their 10% and 90% points. Its count includes its share of the bonds, so a formally empty shell has one too.", "Energies are from the Fermi level, and states are counted down to −17 eV. A shell may have gaps between its marks, so its centre is a mean and needn't be a level. Weight in a distant band can pull a mark far out, and the centre too.", "Densities of states are of both spins, and are converged to about 5%, except beside narrow peaks and in dips. Those at the Fermi level are averaged over about 0.1 eV, so beside a steep edge they take in its tail.", "The rest of the states lies in shells that aren't named, such as most elements' outer s, or in no orbital, as between the atoms. Most metals' empty p shells aren't projected on, so their neighbours' counts and shares take in part of that weight.", "The d shell of Y is wide enough to take in part of the neighbours' states, so its weight in the filled states and at the Fermi level can be too high.", "These states are calculated without spin–orbit coupling, which would split Te 5p."], "values": {"filled_shells": {"Y 4d": {"electrons_per_atom": 2.2, "centre_eV": null, "lower_mark_eV": null, "upper_mark_eV": -0.4}, "As 4s": {"electrons_per_atom": 1.4, "centre_eV": -11.62, "lower_mark_eV": -11.7, "upper_mark_eV": -11.3}, "As 4p": {"electrons_per_atom": 3.9, "centre_eV": -3.54, "lower_mark_eV": -4.8, "upper_mark_eV": -2.8}, "Te 5s": {"electrons_per_atom": 1.6, "centre_eV": -12.48, "lower_mark_eV": -12.9, "upper_mark_eV": -11.9}, "Te 5p": {"electrons_per_atom": 4.6, "centre_eV": -4.06, "lower_mark_eV": -5.5, "upper_mark_eV": -2.7}, "S 3p": {"electrons_per_atom": 4.6, "centre_eV": -5.6, "lower_mark_eV": -6.3, "upper_mark_eV": -4.5}}, "states_at_the_fermi_level_per_eV_per_atom": 0.27, "mean_states_per_eV_per_atom_in_ranges_from_the_fermi_level": {"−1.5 to 0 eV": 0.28, "−0.3 to 0 eV": 0.37, "0 to 0.3 eV": 0.26, "0 to 1.5 eV": 0.55}, "shares_at_the_fermi_level_percent": {"Y 4d": 84, "Te 5p": 5, "S 3p": 2, "As 4p": 1, "the rest": 7}, "states_at_the_fermi_level_per_eV_per_atom_of_its_element": {"Y 4d": 0.46, "As 4s": 0.004, "As 4p": 0.046, "Te 5s": 0.004, "Te 5p": 0.057, "S 3p": 0.032}}, "structure": {"cell": {"a": 8.182, "c": 20.911}, "sites": [["Y", "6c", 0, 0, 0.2654], ["Y", "18h", 0.1643, 0.8357, 0.5975], ["As", "3a", 0, 0, 0], ["Te", "3b", 0, 0, 0.5], ["Te", "9d", 0.5, 0, 0.5], ["S", "9e", 0.5, 0, 0]], "relaxed_in": "r²SCAN+rVV10", "starting_structure": "a calculated one from the Alexandria database"}, "ground_state": {"method": "r²SCAN+rVV10", "program": "our DFT code", "energy_above_hull_meV_per_atom": 32, "magnetic_order": "none"}, "notes_on_the_results": {"notes": ["Part of Y 4d lies far down, among the s bands, which pull its lower mark down to −9.8 eV, and can pull its centre too, which comes out at −3.49 eV, so neither is given as a value.", "Within 1.5 eV of the Fermi level the density of states, per eV and atom and averaged over about 0.1 eV, is highest (0.91) at the upper end of that range. Within 1.5 eV of the Fermi level it is lowest (0.081) at the lower end of that range."]}, "run_times": {"this_property": ["Our DFT code, r²SCAN+rVV10 single point with density of states (16 atoms, 6×6×6 k-mesh, 10×10×10 k-mesh for the density of states): 69 s on 16 vCPUs (Intel Xeon)."]}}